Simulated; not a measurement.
{"formula": "MnGeP2", "space_group": "I-42d", "property": "the band gap in LAK, TASK, mTASK or HLE17, semilocal stand-ins for a hybrid", "method": {"name": "a meta-GGA made for gaps, starting from the crystal as relaxed in r²SCAN", "program": "VASP 6.6.1", "settings": {"functional": "TASK"}, "run_in": "TASK", "in_general": "Each meta-GGA is self-consistent on the ground state's structure and magnetic order, without spin–orbit coupling. Against measured gaps, our mean signed errors for s–p semiconductors and for insulators over 4.5 eV were: TASK +0.1 and −0.5 eV, mTASK +0.4 and +0.5, LAK −0.2 and −2.4, HLE17 −0.3 and −1.7, and r²SCAN −0.6 and −2.5. All were low for oxides with empty d shells, and TASK averaged −0.7 in oxides and fluorides. VASP gives the levels, and our own scripts find the band edges. Any check in GPAW calls Libxc through a wrapper of our own for LAK and HLE17, and makes some of its PAW files afresh."}, "structure": {"cell": {"a": 5.578, "c": 10.585}, "sites": [["Mn", "4a", 0, 0, 0], ["Ge", "4b", 0, 0, 0.5], ["P", "8d", 0.2631, 0.25, 0.125]], "relaxed_in": "r²SCAN", "starting_structure": "a calculated one from the Alexandria database"}, "values": {"band_gap_in_TASK_in_eV": 1.59, "excess_of_the_least_direct_gap_over_the_band_gap_in_TASK_in_eV": 0.43}, "notes_on_the_results": {"notes": ["Band gap in TASK, by VASP, on the structure and in the magnetic order that r²SCAN gave: 1.59 eV, indirect, from Γ to the zone-boundary point k = (0, 0, 1). The least direct gap is 2.02 eV, at a point near k = (0.24, 0.05, 1). Here k is in the reciprocal axes of the conventional cell.", "Band gap in r²SCAN itself, by our DFT code in the ground state: 1.11 eV, indirect, from Γ to the zone-boundary point k = (0, 0, 1).", "Moments within atomic spheres in TASK: Mn 4.11 μB (r²SCAN has 3.91)."]}, "run_times": {"this_calculation": ["VASP, TASK ground state and band-edge search, including its r²SCAN start (8 atoms, 75 k-points, spin-polarised): 7.5 min on 16 vCPUs (Intel Xeon)."]}}